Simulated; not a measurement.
{"formula": "Cs4CmO4", "space_group": "C2/m", "property": "effective masses", "method": {"name": "r²SCAN+rVV10 without spin–orbit coupling or phonons, as the bare bands' conductivity masses, averaged over each edge's carriers at 300 K", "program": "The DFT code and BoltzTraP2 26.3.1"}, "notes": ["A carrier's mass is the harmonic mean over directions.", "The distance to the next band is the least at one k-point, among the states within 0.1 eV of the edge.", "The masses are averaged over magnetic domains.", "The moments are held in their order, which a real crystal may have lost at 300 K. Another order, even of nearly the same energy, can halve or double a heavy mass.", "Values are capped at 50 mₑ. A heavier mass is only rough, and the interpolation's noise can make it far too light.", "In reality an actinide's 5f bands are much changed by spin–orbit coupling and by correlation, which are left out, so the figures for any edge that is made of them are only a rough guide.", "The remaining notes are on the crystal's structure and ground state.", "Nearly all the compounds of Cm from which the hull is built are copies of like elements' compounds, so a missing competing phase is likelier than usual.", "A partly filled 5f shell has several states in r²SCAN, and a calculation can end in one that is up to 0.1 eV per atom above the lowest, with another gap and another ranking of the magnetic orders.", "The ground state's moments on curium are the spins alone, without the orbital moments that spin–orbit coupling brings. The real moments on curium, and their order, may be quite different, or they may vanish.", "r²SCAN puts the filled 5f levels of curium too high and the empty ones too low, so the real gap may be much wider than r²SCAN's, as it was by 1.5 to 2 eV in our tests of three dioxides.", "r²SCAN+rVV10 can choose the wrong magnetic order, or give one to a crystal that really has none."], "caution": "Some of these results are doubtful; see the notes after them.", "structure": {"cell": {"a": 13.702, "b": 3.761, "c": 9.945, "beta": 123.14}, "sites": [["Cs", "4i", 0.2028, 0, 0.8071], ["Cs", "4i", 0.4018, 0, 0.6095], ["Cm", "2a", 0, 0, 0], ["O", "4i", 0.1499, 0, 0.2349], ["O", "4i", 0.426, 0, 0.0718]], "relaxed_in": "r²SCAN+rVV10", "starting_structure": "a guess, made by putting other elements into another crystal's structure, with its cell estimated from like compounds, by learned potentials and a fit to DFT's volumes"}, "values": {"electron_mass_mₑ": 11, "electron_masses_by_direction_mₑ": {"at 18° from the normal to the ab plane": 5.7, "along b": 17, "at 18° from a": 34}, "electron_density_of_states_mass_mₑ": 10, "effective_density_of_conduction_states_at_300_K_per_cm3": 8.1e+20, "distance_to_the_next_conduction_band_of_its_spin_eV": 0.9, "hole_mass_mₑ": 7.3, "hole_masses_by_direction_mₑ": {"along b": 2.8, "along a": 19, "normal to the ab plane": "over 50"}, "hole_density_of_states_mass_mₑ": 7.7, "effective_density_of_valence_states_at_300_K_per_cm3": 5.4e+20, "distance_to_the_next_valence_band_of_its_spin_eV": 0.25}, "ground_state": {"method": "r²SCAN+rVV10", "program": "dft", "energy_above_hull_meV_per_atom": 0, "magnetic_order": "antiferromagnetic"}, "notes_on_the_results": {"notes": ["Holes: 2.82 mₑ along b, 18.6 along a and 290 normal to the ab plane, with a harmonic mean of 7.28. Their density-of-states mass, with all bands and valleys, is 7.73 mₑ. At the edge's own wavevector, the next band of its spin lies 0.48 eV lower. Among the states within 0.1 eV of the edge, that vertical distance falls to about 0.25 eV.", "The gap of these bands, 0.74 eV, is well under HSE06's, 1.88, so their edges may be other states than the real ones, or have other shapes.", "The magnetic cell is twice as large as the crystal's primitive cell. That folds the bands, so the next band can be the same one, brought from another wavevector."], "on_the_method": {"known_error": "We have no test on magnets or on bands as narrow as its electrons' and holes', whose masses depend strongly on the functional, and whose real carriers often hop as small polarons."}}, "run_times": {"this_property": ["r²SCAN+rVV10 single point with band energies, 5 runs (18 atoms, 120 k-points, spin-polarised): from 58 s (bands at 62 k-points) to 3.5 min (bands at 320 k-points) on 16 vCPUs (Intel Xeon), summing to 11 min.", "BoltzTraP2, band interpolation and Boltzmann transport (18 atoms, 6 bands, 315 irreducible k-points): 3 s on 4 vCPUs (AMD EPYC).", "Together these used 3.0 vCPU-hours."]}}